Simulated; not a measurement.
{"material": "P4₂/nmc Nb₄O₅(100) on Fm-3m LaMg₃(110)", "family": "joints between two conductors", "design": {"substrate": "LaMg3", "film": "Nb4O5", "fit": 1}, "method": "One abrupt interface between two stoichiometric slabs in vacuum, at 0 K, with the film strained to the substrate. Indices are on the axes of each space group's standard setting. Each crystal was relaxed beforehand in r²SCAN+rVV10 in VASP. The learned potential PET-MAD ranked its faces and endings, and with D3 chose the arrangement, and but for magnetic metals and some other magnets set the film's thinning and inner displacements and each slab's far face, which DFT holds as they are. r²SCAN+rVV10 in our DFT code (PAW, 480 eV, dipole correction) relaxed up to 6 Å on each side of the interface, and the same atoms of each slab alone, for up to three pairs of endings. The values are those of the pair with the highest work of separation less the cost of its two cuts, which is the potential's less what the bare slabs gain in DFT.", "check_against_measurements": {"summary": "The works were compared with published values for 30 pairs. The 6 pairs of solid elements, whose values rest on estimated surface energies, were 0.27 J/m² off (root mean square), but the 24 of a metal on a carbide, nitride or boride, mostly measured as liquid drops and then raised by 28% (the median by which the solid metals' calculated surface energies exceed their liquids' measured surface tensions), were 1.3 J/m² too high on average, and their differences hardly beat predicting none (1.15 against 1.26 J/m²). The work functions of 41 faces, nearly all of elements, were 0.31 eV off, and 0.11 eV too low on average. Works between other compounds, and the distance, are unchecked. About a fifth of the library was added after this comparison: most of its magnets, ordered alloys and semimetals, every crystal of over 24 atoms, and those with Pr, Nd or a noble gas.", "properties": {"work of separation": {"bar": "missed, with an error in a change of 1.18 J/m², against a bar of 0.45 and 1.44 for predicting no change", "least_change_taken_as_resolved": "1.45 J/m²"}, "contact potential": {"bar": "missed, with an error in a change of 0.41 eV, against a bar of 0.30 and 0.82 for predicting no change", "least_change_taken_as_resolved": "0.45 eV"}}}, "warnings": ["Nothing tests how far the two crystals would react in time, or whether this interface could be grown. Other faces, endings or oxygen contents can give very different values."], "caution": "Some of these results are doubtful; see the notes after them.", "substrate": {"formula": "LaMg3", "space_group": "Fm-3m", "lattice_lengths_A": [7.47, 7.47, 7.47], "face": "(110)", "cells_in_the_ending": 1, "outer_planes_before_relaxing": "LaMg₃, LaMg₃ at 2.6 Å", "on_the_relaxed_bare_face": "each element's outermost atom lies at a depth of 0.0 Å for Mg and 0.1 Å for La", "bare_work_function_eV": 3.62}, "film": {"formula": "Nb4O5", "space_group": "P4_2/nmc", "lattice_lengths_A": [6.645, 6.645, 4.8], "face": "(100)", "cells_in_the_ending": 1, "outer_planes_before_relaxing": "NbO₂, Nb₂O at 1.4 Å, NbO₂ at 2.8 Å", "on_the_relaxed_bare_face": "each element's outermost atom lies at a depth of 0.0 Å for O and 0.2 Å for Nb", "note": "The lattice lengths are the unstrained crystal's, and the bare levels the strained film's.", "bare_work_function_eV": 4.03}, "fit": "4 cells of Nb₄O₅(100) on 3 of LaMg₃(110), with [001] along [1-1-2], in 118.4 Å² and 204 atoms; the film is strained by −2.6% and −4.7% in the plane and +3.8% along its normal", "values": {"work_of_separation_J_per_m2": 2.54, "shortest_distance_across_A": 1.95, "contact_potential_eV": 0.41}, "standard_errors": {}, "definitions": {"work_of_separation_J_per_m2": "The energy to part the interface into two relaxed slabs, with the film still strained.", "shortest_distance_across_A": "The shortest distance between an atom of the substrate and one of the film.", "contact_potential_eV": "The film's work function less the substrate's, on the bare faces that join."}, "search": ["the learned potential PET-MAD, with D3's dispersion, relaxed 30 placings of 3 pairs of endings, and has a work of separation of 2.64 J/m² for this one", "LaMg₃ ends, before relaxing and in one cell of its face, in LaMg₃, LaMg₃ at 2.6 Å", "Nb₄O₅ ends, before relaxing and in one cell of its face, in NbO₂, Nb₂O at 1.4 Å, NbO₂ at 2.8 Å"], "other_endings": ["in the same DFT with Nb₄O₅ ending in Nb₂O, NbO₂ at 1.4 Å, NbO₂ at 1.9 Å, which ranks 0.29 J/m² behind: contact potential +0.79 eV and work of separation 2.25 J/m², with a bare work function of 4.41 eV for Nb₄O₅ and O–Mg nearest across (its joined cell's furthest atom, of O, moved 2.01 Å; less sure, for a rearranged joined cell, a rearranged bare slab and the start of a reaction or of mixing)", "in the same DFT with Nb₄O₅ ending in NbO₂, NbO₂ at 0.6 Å, Nb₂O at 2.0 Å, which ranks 0.83 J/m² behind: contact potential −0.56 eV and work of separation 1.75 J/m², with a bare work function of 3.05 eV for Nb₄O₅ and O–Mg nearest across (its joined cell's furthest atom, of Mg, moved 1.65 Å; less sure, for a rearranged joined cell)"], "bonding": "shortest distance across 1.95 Å (O–Mg, the film's atom first); contacts within 1.17 times their covalent radii and 0.7 Å of both atoms' shortest: O–Mg 11.0 per nm² at 1.95–2.21 Å, O–La 5.9 per nm² at 2.26–2.49 Å, Nb–Mg 0.8 per nm² at 2.86 Å, Nb–La 0.8 per nm² at 2.94 Å", "structure": {"cell_A": [[5.282, 7.47, 0.0], [-10.564, 7.47, 0.0], [0.0, 0.0, 40.32]], "symbols": "La Mg Mg Mg La Mg Mg Mg La Mg Mg Mg La Mg Mg Mg La Mg Mg Mg La Mg Mg Mg La Mg Mg Mg La Mg Mg Mg La Mg Mg Mg La Mg Mg Mg La Mg Mg Mg La Mg Mg Mg La Mg Mg Mg La Mg Mg Mg La Mg Mg Mg O O Nb Nb Nb O Nb O O O O Nb Nb Nb O Nb O O O O Nb Nb Nb O Nb O O O O Nb Nb Nb O Nb O O O O Nb Nb Nb O Nb O O O O Nb Nb Nb O Nb O O O O Nb Nb Nb O Nb O O O O Nb Nb Nb O Nb O O O O Nb Nb Nb O Nb O O O O Nb Nb Nb O Nb O O O O Nb Nb Nb O Nb O O O O Nb Nb Nb O Nb O O O O Nb Nb Nb O Nb O O O O Nb Nb Nb O Nb O O O O Nb Nb Nb O Nb O O O O Nb Nb Nb O Nb O O", "substrate_atoms": 60, "positions_from_the_learned_potential_A": [[-5.29, 7.47, 7.38], [-5.29, 11.2, 7.56], [-2.65, 9.42, 7.23], [-2.65, 12.98, 7.23], [-2.64, 11.21, 9.91], [-2.64, 7.47, 9.93], [-5.28, 13.09, 10.0], [-5.28, 9.32, 10.0], [-5.28, 7.47, 12.57], [-5.28, 11.2, 12.57], [-2.64, 9.34, 12.57], [-2.64, 13.07, 12.57], [-3.22, 11.08, 15.33], [-2.67, 7.32, 15.19], [-5.31, 13.63, 15.74], [-5.43, 8.31, 16.33], [-3.61, 5.44, 18.76], [-2.95, 8.99, 17.97], [-0.7, 10.0, 19.64], [-6.94, 6.15, 18.08], [5.27, 7.47, 7.38], [-0.01, 3.73, 7.56], [-7.93, 9.42, 7.23], [2.63, 5.51, 7.23], [2.64, 3.74, 9.91], [-7.92, 7.47, 9.93], [-0.0, 5.62, 10.0], [-0.0, 1.85, 10.0], [0.0, 0.0, 12.57], [-0.0, 3.73, 12.57], [-7.92, 9.34, 12.57], [2.64, 5.6, 12.57], [-7.52, 11.14, 15.15], [-7.91, 7.37, 15.02], [0.28, 5.89, 15.16], [0.23, 1.76, 15.21], [-8.57, 9.21, 18.73], [0.15, 3.95, 17.06], [-5.43, 10.89, 17.98], [-5.32, 13.48, 19.68], [-0.01, 7.47, 7.38], [-0.01, 11.2, 7.56], [-2.65, 1.95, 7.23], [-2.65, 5.51, 7.23], [-2.64, 3.74, 9.91], [2.64, 7.47, 9.93], [-5.28, 5.62, 10.0], [-0.0, 9.32, 10.0], [-0.0, 7.47, 12.57], [-5.28, 3.73, 12.57], [-2.64, 1.87, 12.57], [-2.64, 5.6, 12.57], [-2.48, 3.75, 15.17], [2.66, 7.75, 15.07], [-5.44, 5.36, 15.31], [-0.35, 9.42, 15.14], [2.58, 5.84, 17.95], [1.14, 9.33, 17.5], [-1.3, 1.77, 18.01], [-0.56, 6.89, 17.92], [-2.7, 3.87, 33.09], [-0.02, 2.0, 33.08], [-3.44, 5.59, 32.78], [-0.5, 1.02, 31.44], [-3.45, 3.1, 31.44], [2.77, 8.76, 31.42], [-3.31, 5.76, 30.05], [-2.35, 3.91, 29.96], [-0.1, 2.32, 29.96], [1.23, 9.82, 29.4], [4.28, 7.66, 29.4], [-0.4, 4.28, 29.37], [-0.63, 1.6, 27.97], [-2.84, 3.17, 27.98], [-3.8, 5.07, 27.98], [-0.41, 4.26, 26.6], [1.24, 9.83, 26.52], [4.29, 7.67, 26.52], [-2.34, 3.91, 26.0], [-0.11, 2.33, 26.01], [-3.32, 5.75, 25.92], [-0.46, 0.93, 24.54], [-3.55, 3.1, 24.55], [2.7, 8.66, 24.54], [-3.34, 5.73, 23.17], [-2.35, 3.88, 23.07], [-0.09, 2.29, 23.02], [1.23, 9.82, 22.6], [4.26, 7.67, 22.57], [-0.42, 4.23, 22.5], [-0.65, 1.58, 21.06], [-2.84, 3.12, 21.1], [-3.87, 4.96, 21.04], [-0.36, 4.29, 19.78], [1.24, 9.95, 19.49], [4.16, 7.65, 19.42], [-7.99, 7.6, 33.09], [-5.3, 5.73, 33.08], [-8.72, 9.32, 32.78], [-5.78, 4.75, 31.44], [-8.73, 6.83, 31.44], [-2.51, 12.49, 31.42], [-8.59, 9.5, 30.05], [-7.63, 7.64, 29.96], [-5.38, 6.05, 29.96], [-4.05, 13.56, 29.4], [-1.0, 11.4, 29.4], [-5.68, 8.02, 29.37], [-5.91, 5.34, 27.97], [-8.13, 6.91, 27.98], [-9.08, 8.81, 27.98], [-5.69, 8.0, 26.6], [-4.05, 13.57, 26.52], [-0.99, 11.41, 26.52], [-7.62, 7.64, 26.0], [-5.39, 6.07, 26.01], [-8.61, 9.48, 25.92], [-5.75, 4.67, 24.54], [-8.82, 6.84, 24.54], [-2.59, 12.4, 24.52], [-8.59, 9.46, 23.16], [-7.58, 7.66, 23.1], [-5.38, 6.1, 23.11], [-4.04, 13.6, 22.55], [-0.97, 11.42, 22.57], [-5.66, 8.03, 22.48], [-5.92, 5.42, 21.1], [-8.01, 6.93, 21.1], [-9.14, 8.71, 20.98], [-5.5, 8.18, 19.73], [-8.74, 6.4, 19.2], [-6.26, 4.5, 19.23], [-0.06, 7.6, 33.09], [2.63, 5.73, 33.08], [-0.8, 9.32, 32.78], [2.14, 4.75, 31.44], [-0.81, 6.83, 31.44], [0.13, 5.02, 31.42], [-0.67, 9.5, 30.05], [0.29, 7.64, 29.96], [2.54, 6.05, 29.96], [-1.41, 6.09, 29.4], [1.64, 3.93, 29.4], [2.24, 8.02, 29.37], [2.01, 5.34, 27.97], [-0.2, 6.91, 27.98], [-1.16, 8.81, 27.98], [2.23, 8.0, 26.6], [-1.4, 6.1, 26.52], [1.65, 3.94, 26.52], [0.31, 7.64, 26.0], [2.54, 6.07, 26.01], [-0.68, 9.48, 25.92], [2.18, 4.65, 24.56], [-0.9, 6.83, 24.55], [0.05, 4.9, 24.54], [-0.69, 9.48, 23.19], [0.29, 7.63, 23.08], [2.53, 6.05, 23.09], [-1.4, 6.07, 22.59], [1.64, 3.93, 22.61], [2.2, 7.98, 22.51], [1.97, 5.29, 21.14], [-0.26, 6.87, 21.09], [-1.13, 8.77, 21.13], [2.11, 8.04, 19.86], [-1.39, 6.04, 19.57], [1.7, 4.1, 19.46], [-5.34, 11.34, 33.09], [-2.66, 9.46, 33.08], [-6.08, 13.06, 32.78], [-3.14, 8.49, 31.44], [-6.09, 10.57, 31.44], [-5.15, 8.76, 31.42], [-5.95, 13.23, 30.05], [-4.99, 11.38, 29.96], [-2.74, 9.79, 29.96], [-6.69, 9.82, 29.4], [-3.64, 7.66, 29.4], [-3.04, 11.75, 29.37], [-3.27, 9.07, 27.97], [-5.48, 10.64, 27.98], [-6.44, 12.54, 27.98], [-3.05, 11.73, 26.6], [-6.69, 9.83, 26.52], [-3.63, 7.67, 26.52], [-4.98, 11.38, 26.0], [-2.75, 9.8, 26.01], [-5.96, 13.22, 25.92], [-3.1, 8.41, 24.53], [-6.17, 10.58, 24.53], [-5.21, 8.68, 24.54], [-5.97, 13.22, 23.18], [-4.97, 11.4, 23.04], [-2.75, 9.82, 23.05], [-6.67, 9.86, 22.55], [-3.6, 7.68, 22.57], [-3.03, 11.76, 22.47], [-3.2, 9.1, 21.03], [-5.46, 10.75, 21.03], [-6.49, 12.61, 21.02], [-3.05, 11.67, 19.68], [-6.53, 9.94, 19.48], [-3.54, 7.73, 19.48]], "relaxed_positions_A": [[-5.29, 7.47, 7.38], [-5.29, 11.2, 7.56], [-2.65, 9.42, 7.23], [-2.65, 12.98, 7.23], [-2.64, 11.21, 9.91], [-2.64, 7.47, 9.93], [-5.28, 13.09, 10.0], [-5.28, 9.32, 10.0], [-5.28, 7.47, 12.57], [-5.28, 11.2, 12.57], [-2.64, 9.34, 12.57], [-2.64, 13.07, 12.57], [-3.04, 11.11, 15.41], [-2.65, 7.36, 15.24], [-5.35, 13.48, 15.71], [-5.43, 8.47, 16.19], [-3.55, 5.45, 18.89], [-3.04, 8.99, 18.1], [-0.72, 9.9, 19.76], [-6.98, 6.15, 18.24], [5.27, 7.47, 7.38], [-0.01, 3.73, 7.56], [-7.93, 9.42, 7.23], [2.63, 5.51, 7.23], [2.64, 3.74, 9.91], [-7.92, 7.47, 9.93], [-0.0, 5.62, 10.0], [-0.0, 1.85, 10.0], [0.0, 0.0, 12.57], [0.0, 3.73, 12.57], [-7.92, 9.34, 12.57], [2.64, 5.6, 12.57], [-7.74, 11.2, 15.17], [-7.94, 7.35, 15.12], [0.15, 5.91, 15.21], [0.14, 1.64, 15.34], [-8.54, 9.24, 18.85], [0.09, 3.93, 17.1], [-5.45, 10.91, 18.03], [-5.37, 13.44, 19.86], [-0.01, 7.47, 7.38], [-0.01, 11.2, 7.56], [-2.65, 1.95, 7.23], [-2.65, 5.51, 7.23], [-2.64, 3.74, 9.91], [2.64, 7.47, 9.93], [-5.28, 5.62, 10.0], [-0.0, 9.32, 10.0], [0.0, 7.47, 12.57], [-5.28, 3.73, 12.57], [-2.64, 1.87, 12.57], [-2.64, 5.6, 12.57], [-2.53, 3.7, 15.19], [2.63, 7.64, 15.07], [-5.39, 5.47, 15.35], [-0.2, 9.36, 15.15], [2.57, 5.84, 18.08], [1.19, 9.43, 17.64], [-1.24, 1.77, 18.19], [-0.61, 6.99, 17.97], [-2.69, 3.89, 33.2], [0.0, 2.01, 33.18], [-3.42, 5.6, 32.89], [-0.49, 1.03, 31.54], [-3.43, 3.12, 31.54], [2.78, 8.78, 31.53], [-3.3, 5.78, 30.16], [-2.33, 3.92, 30.07], [-0.09, 2.33, 30.07], [1.25, 9.84, 29.51], [4.3, 7.68, 29.51], [-0.38, 4.3, 29.47], [-0.61, 1.62, 28.08], [-2.83, 3.19, 28.08], [-3.78, 5.09, 28.08], [-0.4, 4.28, 26.71], [1.25, 9.85, 26.62], [4.31, 7.69, 26.62], [-2.32, 3.93, 26.11], [-0.09, 2.35, 26.11], [-3.31, 5.76, 26.02], [-0.44, 0.95, 24.64], [-3.52, 3.14, 24.65], [2.71, 8.67, 24.64], [-3.33, 5.74, 23.25], [-2.33, 3.9, 23.15], [-0.08, 2.31, 23.12], [1.22, 9.84, 22.71], [4.28, 7.67, 22.69], [-0.41, 4.24, 22.58], [-0.66, 1.56, 21.15], [-2.85, 3.11, 21.18], [-3.87, 4.97, 21.21], [-0.39, 4.25, 19.91], [1.22, 9.99, 19.61], [4.22, 7.65, 19.53], [-7.97, 7.62, 33.2], [-5.28, 5.75, 33.18], [-8.7, 9.34, 32.89], [-5.77, 4.77, 31.54], [-8.71, 6.85, 31.54], [-2.5, 12.51, 31.53], [-8.58, 9.51, 30.16], [-7.61, 7.66, 30.07], [-5.37, 6.07, 30.07], [-4.04, 13.57, 29.51], [-0.98, 11.42, 29.51], [-5.66, 8.04, 29.47], [-5.89, 5.36, 28.08], [-8.11, 6.93, 28.08], [-9.06, 8.83, 28.08], [-5.68, 8.01, 26.71], [-4.03, 13.59, 26.62], [-0.97, 11.43, 26.62], [-7.6, 7.66, 26.11], [-5.37, 6.09, 26.11], [-8.59, 9.5, 26.02], [-5.73, 4.7, 24.63], [-8.79, 6.86, 24.62], [-2.59, 12.4, 24.62], [-8.59, 9.47, 23.24], [-7.57, 7.67, 23.18], [-5.37, 6.11, 23.19], [-4.05, 13.6, 22.64], [-0.97, 11.41, 22.68], [-5.65, 8.05, 22.56], [-5.94, 5.41, 21.18], [-7.99, 6.91, 21.15], [-9.14, 8.69, 21.14], [-5.55, 8.13, 19.9], [-8.78, 6.26, 19.39], [-6.29, 4.41, 19.42], [-0.05, 7.62, 33.2], [2.64, 5.75, 33.18], [-0.78, 9.34, 32.89], [2.16, 4.77, 31.54], [-0.79, 6.85, 31.54], [0.14, 5.04, 31.53], [-0.65, 9.51, 30.16], [0.31, 7.66, 30.07], [2.56, 6.07, 30.07], [-1.39, 6.1, 29.51], [1.66, 3.95, 29.51], [2.26, 8.04, 29.47], [2.03, 5.36, 28.08], [-0.19, 6.93, 28.08], [-1.14, 8.83, 28.08], [2.24, 8.01, 26.71], [-1.39, 6.12, 26.62], [1.67, 3.96, 26.62], [0.32, 7.66, 26.11], [2.55, 6.09, 26.11], [-0.67, 9.5, 26.02], [2.2, 4.68, 24.65], [-0.88, 6.85, 24.65], [0.05, 4.91, 24.64], [-0.68, 9.48, 23.28], [0.3, 7.64, 23.19], [2.53, 6.08, 23.2], [-1.41, 6.09, 22.71], [1.66, 3.93, 22.73], [2.21, 8.0, 22.6], [1.93, 5.29, 21.22], [-0.27, 6.82, 21.17], [-1.15, 8.74, 21.3], [2.13, 8.01, 20.0], [-1.35, 6.09, 19.61], [1.72, 4.14, 19.55], [-5.33, 11.36, 33.2], [-2.64, 9.48, 33.18], [-6.06, 13.07, 32.89], [-3.13, 8.5, 31.54], [-6.07, 10.59, 31.54], [-5.14, 8.78, 31.53], [-5.94, 13.25, 30.16], [-4.97, 11.39, 30.07], [-2.73, 9.8, 30.07], [-6.68, 9.84, 29.51], [-3.62, 7.68, 29.51], [-3.02, 11.77, 29.47], [-3.25, 9.09, 28.08], [-5.47, 10.66, 28.08], [-6.42, 12.56, 28.08], [-3.04, 11.75, 26.71], [-6.67, 9.85, 26.62], [-3.61, 7.69, 26.62], [-4.96, 11.4, 26.11], [-2.73, 9.82, 26.11], [-5.95, 13.23, 26.02], [-3.08, 8.42, 24.64], [-6.16, 10.61, 24.64], [-5.21, 8.69, 24.66], [-5.96, 13.23, 23.27], [-4.95, 11.42, 23.16], [-2.73, 9.83, 23.17], [-6.67, 9.87, 22.68], [-3.59, 7.69, 22.7], [-3.04, 11.75, 22.53], [-3.23, 9.06, 21.15], [-5.48, 10.7, 21.14], [-6.49, 12.58, 21.24], [-3.09, 11.6, 19.82], [-6.52, 9.97, 19.55], [-3.53, 7.72, 19.6]], "largest_force_eV_per_A": 0.037}, "notes_on_the_results": {"warnings": ["The joined cell has rearranged, moving an atom of Mg in LaMg₃ by 3.3 Å, and another search could end elsewhere.", "In the joined cell, through much of the slab of LaMg₃, some distances between neighbours have changed by about 0.5 Å beyond any strain, so it may no longer have the structure that is named."]}, "run_times": ["structure search with the learned potential PET-MAD and D3 (204 atoms): 558 s on 16 vCPUs (Intel Xeon).", "r²SCAN+rVV10 relaxation of a slab in our DFT code, 7 runs (60 to 204 atoms): 58 to 1,455 s each on 16 vCPUs (AMD EPYC, Intel Xeon).", "r²SCAN+rVV10 single point of a slab in our DFT code, 3 runs (204 atoms): 316 to 414 s each on 60 vCPUs (AMD EPYC, Intel Xeon).", "r²SCAN+rVV10 single point of a slab in our DFT code, 4 runs (60 to 144 atoms): 130 to 293 s each on 16 vCPUs (Intel Xeon)."]}